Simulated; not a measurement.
{"material": "amorphous Hf₀.₉Be₀.₁O₁.₉ on 4H-SiC", "family": "amorphous insulators on GaN and silicon carbide", "design": {"channel": "4H-SiC", "host": "Hf", "guest": "Be", "share": 0.1, "nitrogen": 0}, "what": "one cell of amorphous Hf₀.₉Be₀.₁O₁.₉", "formula": "Be4Hf32O68", "method": "Quenched from the melt with the learned potential PET-MAD, which also gave the vibrations, and relaxed with its cell in r²SCAN (our DFT code). The gap with vibrations is from one snapshot, so its difference from the gap at rest is noisy. A gap is at Γ. It passes over one filled level for every 20 anions, and up to as many empty ones that are spread over fewer than ten atoms. The optical permittivity is from r²SCAN in VASP.", "check_against_measurements": {"summary": "Barriers for holes were compared with 18 photoemission values from three groups, mostly of simple oxides on GaN. A change of insulator within one group's values was 0.63 eV off, against 1.03 eV for predicting no change, but among the metal oxides alone it was hardly better than predicting no change. Barriers for electrons failed the same check (1.6 eV off, no better than no change), and oxynitrides, the interface's own dipole and the other properties are unchecked.", "properties": {"barrier for holes": {"bar": "missed, with an error in a change of 0.63 eV, where 0.5 was allowed and predicting no change gives 1.03", "least_change_taken_as_resolved": "0.65 eV"}}, "failed": {"barrier for electrons": "an error in a change of 1.63 eV, against a bar of 0.50 and 1.60 for predicting no change"}}, "known_limit": "Against 12 measured cases on GaN and SiC, ten of this method's conduction edges were within about 0.8 eV, as often high as low. MgO's was about 3 eV too low, and that of an oxide of Al and Ti 1.5 eV too high. So a change in the barrier for electrons between insulators was no better than predicting none.", "caveats": ["By our own rule, a cell is partly crystallised if its cations' strongest Bragg peak is over half a perfect crystal's. Glassy ones have 0.15 to 0.4 of it, and some lie between.", "The hybrid's gaps of these glasses can miss those of real films by about 2 eV either way. Silica's is 9.9 eV against a measured 8.9 (Afanas'ev and Stesmans, 2000), and MgO's barriers on GaN are 2.3 eV for holes and 0.1 for electrons, against a measured 1.2 and 2.8 (Supardan and colleagues, 2019)."], "quench_ps": 13.8, "partly_crystallised": false, "density_g_cm3": 8.552, "optical_permittivity_zz": 3.995, "gap_ev": {"r2scan": 4.624, "hse06": 5.708, "dielectric_dependent_pbe0": 6.465, "dielectric_dependent_pbe0_with_vibrations": 5.903}, "cations": {"Be": {"anions_around": 4.0, "median_bond_angstrom": 1.639}, "Hf": {"anions_around": 6.375, "median_bond_angstrom": 2.107}}, "largest_force_left_ev_angstrom": 0.032, "structure_from_learned_potential": {"lattice_angstrom": [[10.964, 0.0, 0.0], [0.0, 10.964, 0.0], [0.0, 0.0, 10.964]], "sites_fractional": [["O", 0.0037, 0.0892, 0.7478], ["O", 0.9289, 0.3601, 0.1855], ["O", 0.2258, 0.6842, 0.2688], ["O", 0.5109, 0.575, 0.6992], ["O", 0.0802, 0.359, 0.6745], ["O", 0.1542, 0.667, 0.5114], ["Hf", 0.5356, 0.9736, 0.8672], ["Hf", 0.3033, 0.9737, 0.075], ["Hf", 0.0285, 0.5542, 0.6135], ["O", 0.7063, 0.4852, 0.1821], ["Hf", 0.8196, 0.6617, 0.1502], ["O", 0.7562, 0.0805, 0.3561], ["O", 0.7858, 0.3726, 0.9925], ["Hf", 0.7506, 0.1925, 0.9592], ["Hf", 0.4159, 0.0799, 0.5893], ["O", 0.371, 0.831, 0.1952], ["Hf", 0.2959, 0.6748, 0.0872], ["O", 0.3548, 0.0544, 0.8985], ["O", 0.4703, 0.8882, 0.0105], ["O", 0.5487, 0.0747, 0.4635], ["Hf", 0.9201, 0.2512, 0.6383], ["Hf", 0.2184, 0.5428, 0.3862], ["Hf", 0.6406, 0.9368, 0.3745], ["O", 0.5833, 0.2869, 0.3309], ["O", 0.2021, 0.2145, 0.8012], ["O", 0.5105, 0.9544, 0.6865], ["Hf", 0.0705, 0.7221, 0.8861], ["O", 0.8487, 0.3088, 0.4505], ["O", 0.9136, 0.6718, 0.5483], ["O", 0.2196, 0.8133, 0.9982], ["Be", 0.8461, 0.7185, 0.6742], ["O", 0.8014, 0.8656, 0.4397], ["O", 0.4977, 0.4153, 0.907], ["O", 0.8071, 0.1123, 0.5879], ["Hf", 0.9945, 0.9705, 0.1195], ["O", 0.3764, 0.6323, 0.9078], ["Hf", 0.5602, 0.5945, 0.9126], ["O", 0.8333, 0.2655, 0.8017], ["O", 0.1494, 0.6157, 0.7465], ["Be", 0.784, 0.3674, 0.1373], ["O", 0.8719, 0.6093, 0.3126], ["O", 0.2885, 0.1782, 0.4885], ["O", 0.1246, 0.8528, 0.7605], ["Hf", 0.6648, 0.4862, 0.63], ["Hf", 0.6871, 0.2182, 0.4646], ["Hf", 0.0054, 0.3139, 0.3469], ["Be", 0.2627, 0.8326, 0.2943], ["O", 0.2657, 0.9997, 0.6566], ["O", 0.0667, 0.4505, 0.4526], ["O", 0.4115, 0.2234, 0.7009], ["Hf", 0.3829, 0.2827, 0.9007], ["O", 0.9298, 0.6323, 0.7807], ["Hf", 0.1979, 0.8334, 0.5841], ["Hf", 0.9016, 0.0146, 0.4597], ["O", 0.6275, 0.3148, 0.6049], ["O", 0.6672, 0.6957, 0.0341], ["O", 0.6355, 0.5302, 0.44], ["O", 0.7239, 0.2274, 0.1419], ["O", 0.5652, 0.8062, 0.4752], ["O", 0.6985, 0.523, 0.8149], ["O", 0.849, 0.8558, 0.6982], ["O", 0.4709, 0.6146, 0.1437], ["Hf", 0.3271, 0.5756, 0.734], ["Hf", 0.0565, 0.4457, 0.0729], ["O", 0.2783, 0.4081, 0.7975], ["O", 0.2478, 0.3328, 0.0326], ["O", 0.2835, 0.9052, 0.4251], ["O", 0.3542, 0.7444, 0.6464], ["O", 0.7093, 0.676, 0.6228], ["Hf", 0.864, 0.4572, 0.8534], ["Hf", 0.5499, 0.7907, 0.1456], ["O", 0.5572, 0.1552, 0.9788], ["O", 0.9206, 0.5685, 0.0218], ["O", 0.4737, 0.3364, 0.1428], ["O", 0.8609, 0.4424, 0.6527], ["O", 0.1516, 0.4412, 0.2348], ["O", 0.9836, 0.0506, 0.2923], ["Hf", 0.1629, 0.0537, 0.3827], ["O", 0.1384, 0.036, 0.0039], ["O", 0.5797, 0.9769, 0.2065], ["Hf", 0.2973, 0.309, 0.2038], ["O", 0.9102, 0.8188, 0.1615], ["Hf", 0.5569, 0.1697, 0.1742], ["O", 0.6782, 0.7554, 0.2708], ["O", 0.036, 0.3842, 0.9048], ["O", 0.2942, 0.4712, 0.5658], ["O", 0.0344, 0.1758, 0.4903], ["O", 0.1751, 0.9434, 0.2224], ["Hf", 0.8804, 0.9728, 0.8193], ["Hf", 0.5531, 0.463, 0.2714], ["Hf", 0.5399, 0.766, 0.6506], ["Hf", 0.2554, 0.3041, 0.6237], ["O", 0.576, 0.7829, 0.83], ["Be", 0.1359, 0.343, 0.8165], ["O", 0.1566, 0.2155, 0.2847], ["O", 0.3641, 0.1268, 0.172], ["O", 0.0643, 0.9355, 0.497], ["O", 0.8827, 0.0763, 0.0114], ["O", 0.1493, 0.5945, 0.0156], ["Hf", 0.7624, 0.6814, 0.4336], ["O", 0.7086, 0.0327, 0.8508], ["Hf", 0.1724, 0.0354, 0.818], ["O", 0.3658, 0.4464, 0.3246], ["O", 0.9636, 0.8608, 0.938]]}, "structure_after_r2scan": {"lattice_angstrom": [[11.279, 0.028, -0.06], [0.028, 10.778, -0.222], [-0.06, -0.222, 10.923]], "sites_fractional": [["O", 0.0054, 0.0891, 0.7527], ["O", 0.9266, 0.3653, 0.1972], ["O", 0.2251, 0.6878, 0.2634], ["O", 0.5067, 0.5673, 0.6996], ["O", 0.0701, 0.374, 0.6815], ["O", 0.143, 0.6689, 0.5029], ["Hf", 0.5402, 0.9757, 0.8682], ["Hf", 0.3022, 0.9804, 0.0714], ["Hf", 0.0307, 0.551, 0.6063], ["O", 0.6954, 0.4852, 0.1908], ["Hf", 0.8099, 0.6824, 0.1539], ["O", 0.761, 0.0678, 0.3542], ["O", 0.7967, 0.3737, 0.0026], ["Hf", 0.752, 0.194, 0.965], ["Hf", 0.4177, 0.0787, 0.5846], ["O", 0.3638, 0.8322, 0.1858], ["Hf", 0.2899, 0.6756, 0.0753], ["O", 0.3537, 0.0668, 0.8962], ["O", 0.4702, 0.9051, 0.0141], ["O", 0.5652, 0.0683, 0.4799], ["Hf", 0.927, 0.2456, 0.6486], ["Hf", 0.2132, 0.5435, 0.376], ["Hf", 0.645, 0.9288, 0.3791], ["O", 0.5906, 0.2767, 0.3411], ["O", 0.1928, 0.2184, 0.7871], ["O", 0.5037, 0.9527, 0.6887], ["Hf", 0.0762, 0.7268, 0.8774], ["O", 0.8634, 0.2853, 0.4596], ["O", 0.9026, 0.6564, 0.5512], ["O", 0.2234, 0.8172, 0.9845], ["Be", 0.8452, 0.7069, 0.6816], ["O", 0.8038, 0.8565, 0.4433], ["O", 0.4928, 0.4091, 0.9056], ["O", 0.8267, 0.0972, 0.5875], ["Hf", 0.9987, 0.9808, 0.1155], ["O", 0.3664, 0.632, 0.8947], ["Hf", 0.5448, 0.589, 0.9198], ["O", 0.8346, 0.2599, 0.8071], ["O", 0.153, 0.6242, 0.7341], ["Be", 0.7815, 0.3722, 0.1465], ["O", 0.8629, 0.6204, 0.3096], ["O", 0.3048, 0.1697, 0.4719], ["O", 0.1259, 0.8595, 0.7521], ["Hf", 0.6648, 0.4787, 0.6439], ["Hf", 0.6962, 0.2079, 0.4705], ["Hf", 0.0035, 0.2952, 0.3446], ["Be", 0.2608, 0.833, 0.2872], ["O", 0.2662, 0.006, 0.6508], ["O", 0.0635, 0.4483, 0.4393], ["O", 0.3998, 0.2283, 0.6893], ["Hf", 0.3729, 0.2801, 0.8818], ["O", 0.9362, 0.6256, 0.7844], ["Hf", 0.2009, 0.8342, 0.578], ["Hf", 0.9058, 0.0007, 0.4501], ["O", 0.6359, 0.3011, 0.6146], ["O", 0.6636, 0.7049, 0.0341], ["O", 0.6401, 0.517, 0.4525], ["O", 0.7218, 0.2298, 0.1474], ["O", 0.5804, 0.7957, 0.4839], ["O", 0.6945, 0.519, 0.8299], ["O", 0.8602, 0.8452, 0.7085], ["O", 0.4652, 0.6203, 0.1062], ["Hf", 0.3239, 0.57, 0.7192], ["Hf", 0.0371, 0.4609, 0.0794], ["O", 0.269, 0.412, 0.7934], ["O", 0.2642, 0.319, 0.0228], ["O", 0.2856, 0.9036, 0.4203], ["O", 0.3545, 0.739, 0.6315], ["O", 0.708, 0.6703, 0.6372], ["Hf", 0.8602, 0.4583, 0.8569], ["Hf", 0.5421, 0.7946, 0.141], ["O", 0.5667, 0.1481, 0.982], ["O", 0.9083, 0.5804, 0.0311], ["O", 0.4783, 0.333, 0.1541], ["O", 0.8513, 0.4345, 0.6597], ["O", 0.1606, 0.4498, 0.2152], ["O", 0.99, 0.0822, 0.3016], ["Hf", 0.1727, 0.0597, 0.3839], ["O", 0.1414, 0.045, 0.0022], ["O", 0.5747, 0.9767, 0.218], ["Hf", 0.3013, 0.3118, 0.1957], ["O", 0.8991, 0.8438, 0.1696], ["Hf", 0.5578, 0.1647, 0.1716], ["O", 0.6643, 0.7537, 0.273], ["O", 0.035, 0.3869, 0.9138], ["O", 0.2752, 0.4607, 0.5566], ["O", 0.0789, 0.1956, 0.5159], ["O", 0.1718, 0.9484, 0.2185], ["Hf", 0.8842, 0.9755, 0.8226], ["Hf", 0.5565, 0.4495, 0.2872], ["Hf", 0.5362, 0.7595, 0.6547], ["Hf", 0.2301, 0.2896, 0.6089], ["O", 0.5674, 0.7841, 0.834], ["Be", 0.1343, 0.3547, 0.8177], ["O", 0.1667, 0.2242, 0.2854], ["O", 0.3686, 0.126, 0.1769], ["O", 0.0705, 0.9398, 0.4884], ["O", 0.8881, 0.0854, 0.0149], ["O", 0.1372, 0.6023, 0.0097], ["Hf", 0.7548, 0.6732, 0.4422], ["O", 0.7136, 0.0252, 0.8538], ["Hf", 0.1735, 0.0386, 0.8154], ["O", 0.3694, 0.4612, 0.3205], ["O", 0.9746, 0.8683, 0.9438]]}, "run_times": ["r²SCAN and HSE06 on the channel's crystal in our DFT code (8 atoms): 8 s on 16 vCPUs (Intel Xeon).", "melt, quench and vibrations of the glass with PET-MAD, 6 runs (104 atoms): 2,281 to 2,843 s each on 4 vCPUs (AMD EPYC).", "r²SCAN relaxation of the glass in our DFT code, 6 runs (104 atoms): 133 to 531 s each on 16 vCPUs (AMD EPYC).", "levels of the glass in our DFT code, once with HSE06 and twice with dielectric-dependent PBE0, 6 runs (104 atoms): 481 to 760 s each on 16 vCPUs (AMD EPYC).", "melt and quench of the insulator on the channel with PET-MAD, 10 runs (273 atoms): 1,075 to 2,692 s each on 16 vCPUs (AMD EPYC).", "r²SCAN relaxation of the stack in our DFT code, 10 runs (369 atoms): 225 to 650 s each on 16 vCPUs (AMD EPYC, Intel Xeon)."]}